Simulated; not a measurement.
{"formula": "LiAsF6·H2O", "space_group": "Imma", "property": "spin–orbit splittings at the band edges", "method": {"name": "r²SCAN with spin–orbit coupling", "program": "dft", "known_error": "In our tests on 11 semiconductors with no atom heavier than tellurium, r²SCAN's split-off energies were typically 5% under the measured ones (in Carrier and Wei, arXiv:cond-mat/0403409), while its gaps are usually too narrow, and its spin splittings have had only one test against measurement (Sakano et al., arXiv:1205.3005)."}, "notes": ["The bands, and so the gap, were made self-consistent with spin–orbit coupling, with no atom moved.", "The crystal has an inversion, which with time reversal keeps every level twofold, so no band's spins are split.", "The remaining notes are on the crystal's structure and ground state.", "The gap of a halide in r²SCAN is typically 25 to 35% too narrow, by our tests."], "values": {"r²SCAN_gap_without_the_coupling_eV": 5.68, "r²SCAN_gap_with_the_coupling_eV": 5.68, "valence_top_at": "Γ", "conduction_bottom_at": "Γ", "valence_spin_splitting_meV": 0, "valence_spin_splitting_coefficient_α_eV_Å": 0, "conduction_spin_splitting_meV": 0, "conduction_spin_splitting_coefficient_α_eV_Å": 0}, "structure": {"cell": {"a": 7.406, "b": 10.491, "c": 6.13}, "sites": [["Li", "4c", 0.25, 0.25, 0.25], ["H", "8h", 0, 0.1766, 0.5142], ["As", "4a", 0, 0, 0], ["O", "4e", 0, 0.25, 0.418], ["F", "8h", 0, 0.0293, 0.7221], ["F", "16j", 0.1663, 0.1157, 0.035]], "relaxed_in": "r²SCAN", "starting_structure": "a measured one from the Crystallography Open Database"}, "ground_state": {"method": "r²SCAN", "program": "dft", "energy_above_hull_meV_per_atom": 0, "magnetic_order": "none"}, "notes_on_the_results": {"notes": ["Without the coupling, neither edge is a threefold level that lies clear of the other bands, so no split-off energy is given."]}, "run_times": {"this_property": ["r²SCAN+SOC single point with band energies (22 atoms, 45 k-points, with a search for the band edges over many further k-points): 16 s on 16 vCPUs (AMD EPYC)."]}}